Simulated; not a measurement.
{"formula": "C15H9NO4S", "space_group": "P-1", "property": "Bader charges", "method": {"name": "r²SCAN+rVV10, with Bader's analysis of the density", "program": "our DFT code", "known_error": "In our tests on over 100 crystals, our DFT code's and VASP's mean charges of an element differed by 0.01 e in the median, and by about 0.3 e at most, in perchlorates, where our DFT code's match a calculation with all the electrons."}, "notes": ["Sites are numbered by element in the order of the structure's list, and are given only where an element's atoms differ by 0.05 e or more.", "A Bader charge is not an oxidation state: in a salt it's usually smaller, and in an alloy it also counts how the atoms share the space.", "Our own script averages the atoms' charges, and gives any maximum of the density on a bond between two like atoms of a non-metal or metalloid to those atoms.", "The remaining notes are on the crystal's structure and ground state.", "In a crystal of molecules, the gap in r²SCAN+rVV10 was typically 35 to 45% narrower than by G₀W₀ in our tests."], "structure": {"cell": {"a": 6.024, "b": 7.822, "c": 14.332, "alpha": 100.27, "beta": 93.2, "gamma": 111.66}, "sites": [["C", "2i", -0.0038, 0.0509, 0.2069], ["C", "2i", 0.0508, 0.2576, 0.6212], ["C", "2i", 0.0403, 0.8929, 0.2344], ["C", "2i", 0.0568, 0.2802, 0.1065], ["C", "2i", 0.1042, 0.6541, 0.85], ["C", "2i", 0.1089, 0.1337, 0.1337], ["C", "2i", 0.1308, 0.2199, 0.7062], ["C", "2i", 0.1638, 0.8786, 0.749], ["C", "2i", 0.214, 0.7347, 0.777], ["C", "2i", 0.1961, 0.8539, 0.4286], ["C", "2i", 0.2119, 0.3888, 0.5776], ["C", "2i", 0.353, 0.1888, 0.0128], ["C", "2i", 0.3747, 0.3058, 0.7428], ["C", "2i", 0.4532, 0.4768, 0.6159], ["C", "2i", 0.4646, 0.5682, 0.3031], ["H", "2i", 0.1407, 0.5404, 0.8717], ["H", "2i", 0.1465, 0.4188, 0.5131], ["H", "2i", 0.2523, 0.9399, 0.6924], ["H", "2i", 0.2749, 0.5055, 0.2751], ["H", "2i", 0.3405, 0.6855, 0.7423], ["H", "2i", 0.3287, 0.9836, 0.0903], ["H", "2i", 0.4401, 0.2737, 0.8069], ["H", "2i", 0.4229, 0.4198, 0.4174], ["H", "2i", 0.4321, 0.8667, 0.5286], ["O", "2i", 0.1974, 0.8418, 0.2048], ["O", "2i", 0.2663, 0.7789, 0.4935], ["O", "2i", 0.3193, 0.0087, 0.4126], ["O", "2i", 0.495, 0.1714, 0.9586], ["N", "2i", 0.2692, 0.0868, 0.0809], ["S", "2i", 0.2211, 0.3605, 0.0164]], "relaxed_in": "r²SCAN+rVV10", "starting_structure": "a measured one from the Crystallography Open Database"}, "values": {"mean_charges_e": {"C": 0.28, "H": 0.2, "O": -1.22, "N": -1.33, "S": 0.18}, "charges_of_unlike_sites_e": {"C1": 0.01, "C2": -0.01, "C3": 1.04, "C4": -0.19, "C5": 0.01, "C6": 0.46, "C7": -0.05, "C8": -0.02, "C9": -0.01, "C10": 1.66, "C11": -0.03, "C12": 1.45, "C13": -0.03, "C14": -0.03, "C15": -0.04, "H1": 0.09, "H2": 0.09, "H3": 0.08, "H4": 0.08, "H5": 0.07, "H6": 0.55, "H7": 0.12, "H8": 0.07, "H9": 0.66, "O1": -1.17, "O2": -1.24, "O3": -1.24, "O4": -1.23}, "mean_basin_volumes_Å3": {"C": 9.7, "H": 5.2, "O": 17.7, "N": 12.8, "S": 25.4}}, "ground_state": {"method": "r²SCAN+rVV10", "program": "our DFT code", "energy_above_hull_meV_per_atom": 210, "magnetic_order": "none"}, "notes_on_the_results": {"notes": ["The remaining notes are on the crystal's structure and ground state.", "Its volume ends 5% smaller than in the measured structure from which it began. The calculation leaves out thermal and zero-point expansion."]}, "run_times": {"this_property": ["Our DFT code, r²SCAN+rVV10 single point with Bader charges (60 atoms, 80 k-points): 57 s on 16 vCPUs (Intel Xeon)."]}}